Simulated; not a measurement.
{"formula": "La2Cu3ZnGe4", "space_group": "P-4m2", "property": "plasma frequency and Fermi velocity", "method": {"name": "r²SCAN", "program": "The DFT code and BoltzTraP2 26.3.1", "known_error": "In our tests on 28 metals, its plasma frequencies missed the measured ones by 13% in the median and were mostly too high, most of all in the magnets Fe and FeSn, at 1.7 and 2.6 times the measured."}, "notes": ["BoltzTraP2 interpolated the bands from 1792 irreducible k-points. The sums over the Fermi surface are at 300 K, without spin–orbit coupling. The plasma frequency is Drude's, unscreened. All electrons are taken to have one mean free path λ, which isn't calculated. Correlations that make electrons heavier are left out."], "values": {"plasma_frequency_eV": 4.01, "rms_fermi_velocity_1e5_m_per_s": 6.63, "resistivity_times_mean_free_path_1e-16_ohm_m2": 21.8, "lowest_plasma_frequency_eV": 3.19, "highest_plasma_frequency_eV": 4.36, "resistivity_times_mean_free_path_along_best_axis_1e-16_ohm_m2": 19.6, "resistivity_times_mean_free_path_along_worst_axis_1e-16_ohm_m2": 28.0}, "structure": {"cell": {"a": 4.263, "c": 10.129}, "sites": [["La", "2g", 0, 0.5, 0.2514], ["Cu", "1a", 0, 0, 0], ["Cu", "2g", 0, 0.5, 0.6245], ["Zn", "1b", 0.5, 0.5, 0], ["Ge", "1c", 0.5, 0.5, 0.5], ["Ge", "1d", 0, 0, 0.5], ["Ge", "2g", 0, 0.5, 0.8639]], "relaxed_in": "r²SCAN", "starting_structure": "a calculated one from the Alexandria database"}, "ground_state": {"method": "r²SCAN", "program": "dft", "energy_above_hull_meV_per_atom": 5, "magnetic_order": "none"}, "notes_on_the_results": {"notes": ["The plasma frequency is 4.36 eV in the ab plane and 3.19 along c, with a root mean square of 4.01. On their own k-mesh, these sums have 0.26 states per eV and atom at the Fermi level.", "The resistivity times λ is 19.6 × 10⁻¹⁶ Ω m² in the ab plane and 28.0 along c, with a harmonic mean of 21.8."]}, "run_times": {"this_property": ["r²SCAN single point with band energies (10 atoms, 256 k-points, bands at 50 k-points): 26 s on 4 vCPUs (AMD EPYC).", "r²SCAN single point with band energies, 9 runs (10 atoms, 256 k-points): from 17 s (bands at 126 k-points) to 43 s (bands at 896 k-points) on 16 vCPUs (AMD EPYC), summing to 4.7 min.", "BoltzTraP2, band interpolation and Boltzmann transport, 5 runs (10 atoms, 6 bands): from 4 s (50 irreducible k-points) to 36 s (1,792 irreducible k-points) on 4 vCPUs (AMD EPYC), summing to 63 s.", "Together these used 82 vCPU-minutes."]}}